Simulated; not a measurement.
{"formula": "LaScNi10", "space_group": "Pmmm", "property": "electric field gradients and quadrupole couplings", "method": {"name": "r²SCAN", "program": "our DFT code", "known_error": "In our tests on 74 crystals, none a known magnet or with a U, 83 quadrupole couplings lay typically 10% from the measured ones, but small ones can be far off, and in four salts with nearly degenerate d orbitals Fe's Mössbauer splittings were mostly 1.6 to 3 times too large."}, "notes": ["The gradients are for atoms at rest. Vzz is the tensor's principal value of largest size. A coupling is the size of eQVzz/h, for the isotope's tabulated quadrupole moment Q (Stone, IAEA, INDC(NDS)-0833, 2021). A site's number counts its element's sites in the structure's order.", "The gradients are those of the magnetic state, whose order, uneven filling of the orbitals or slight distortion can give a site a gradient or an asymmetry that the structure's symmetry forbids. Where it makes a site's atoms differ, the largest is given. An NQR line leaves out the hyperfine field of that order, which would split it.", "The remaining notes are on the crystal's structure and ground state.", "r²SCAN can give a metal moments that are too large, or that the real one lacks, and can choose the wrong order."], "caution": "Some of these results are doubtful; see the notes after them.", "structure": {"cell": {"a": 3.932, "b": 4.816, "c": 8.398}, "sites": [["La", "1a", 0, 0, 0], ["Sc", "1g", 0, 0.5, 0.5], ["Ni", "1d", 0.5, 0, 0.5], ["Ni", "1f", 0.5, 0.5, 0], ["Ni", "2q", 0, 0, 0.3432], ["Ni", "2r", 0, 0.5, 0.1815], ["Ni", "4v", 0.5, 0.255, 0.2603]], "relaxed_in": "r²SCAN", "starting_structure": "a calculated one from the Alexandria database"}, "values": {"sites": {"La": {"Vzz_1e21_V_per_m2": 6.71, "asymmetry": 0.37, "isotope": "139La", "quadrupole_coupling_size_MHz": 33.4, "highest_NQR_line_MHz": 7.06}, "Sc": {"Vzz_1e21_V_per_m2": 3.95, "asymmetry": 0.11, "Vzz_axis": "along a", "isotope": "45Sc", "quadrupole_coupling_size_MHz": 21.0, "highest_NQR_line_MHz": 4.5}, "Ni1": {"Vzz_1e21_V_per_m2": 1.28, "asymmetry": 0.7, "isotope": "61Ni", "quadrupole_coupling_size_MHz": 5.03, "highest_NQR_line_MHz": 2.71}, "Ni2": {"Vzz_1e21_V_per_m2": -2.95, "asymmetry": 0.65, "isotope": "61Ni", "quadrupole_coupling_size_MHz": 11.6, "highest_NQR_line_MHz": 6.17}, "Ni3": {"Vzz_1e21_V_per_m2": 0.81, "asymmetry": 0.24, "isotope": "61Ni", "quadrupole_coupling_size_MHz": 3.16, "highest_NQR_line_MHz": 1.59}, "Ni4": {"Vzz_1e21_V_per_m2": 0.49, "asymmetry": 0.62, "isotope": "61Ni", "quadrupole_coupling_size_MHz": 1.92, "highest_NQR_line_MHz": 1.02}, "Ni5": {"Vzz_1e21_V_per_m2": 1.58, "asymmetry": 0.94, "isotope": "61Ni", "quadrupole_coupling_size_MHz": 6.2, "highest_NQR_line_MHz": 3.52}}}, "ground_state": {"method": "r²SCAN", "program": "our DFT code", "energy_above_hull_meV_per_atom": 13, "magnetic_order": "ferromagnetic"}, "notes_on_the_results": {"notes": ["The gradient at Ni1, Ni2, Ni3, Ni4 and Ni5 is less sure than the known error says. In our repeats of gradients over 0.3 × 10²¹ V/m² that passed our other checks, our DFT code's and VASP's sizes differed by over a quarter at 17 of 48 sites of Ni and 12 of 44 of Ir, against 4% of all others.", "At La, Ni1, Ni2, Ni3, Ni4 and Ni5, a coarser mesh of k-points may change the gradient by up to a quarter, or by 0.04 × 10²¹ V/m² where it is small.", "Where the asymmetry is near 1, Vzz's sign and axis say little."]}, "run_times": {"this_property": ["Our DFT code, r²SCAN single point with electric field gradients, 2 runs (12 atoms, spin-polarised): 73 s (550 k-points) and 2.0 min (1,120 k-points) on 16 vCPUs (Intel Xeon)."]}}